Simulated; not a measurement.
{"formula": "C6H2F4", "space_group": "C2/c", "property": "electric field gradients and quadrupole couplings", "method": {"name": "r²SCAN+rVV10", "program": "dft", "known_error": "In our tests on 74 crystals, 83 quadrupole couplings of various elements lay typically 10% from the measured ones, and within 25% four times in five, though small ones can be far off."}, "notes": ["The gradients are for atoms at rest. Vzz is the tensor's principal value of largest size. A coupling is the size of eQVzz/h, for the isotope's tabulated quadrupole moment Q (Stone, IAEA, INDC(NDS)-0833, 2021). A site's number counts its element's sites in the structure's order.", "Our tests had no ²H. Where water or a CH₃, NH₃ or NH₄ group turns, a measured coupling is an average, and can be far smaller.", "The remaining notes are on the crystal's structure and ground state.", "In a crystal of molecules, the gap in r²SCAN+rVV10 was typically 35 to 45% narrower than by G₀W₀ in our tests."], "values": {"sites": {"C1": {"Vzz_1e21_V_per_m2": 4.04, "asymmetry": 0.73}, "C2": {"Vzz_1e21_V_per_m2": 4.25, "asymmetry": 0.52}, "C3": {"Vzz_1e21_V_per_m2": 2.04, "asymmetry": 0.25}, "C4": {"Vzz_1e21_V_per_m2": 4.26, "asymmetry": 0.52}, "C5": {"Vzz_1e21_V_per_m2": 2.06, "asymmetry": 0.26}, "C6": {"Vzz_1e21_V_per_m2": 4.21, "asymmetry": 0.68}, "H1": {"Vzz_1e21_V_per_m2": 2.88, "asymmetry": 0.07, "Vzz_axis": "towards a neighbouring C", "isotope": "2H", "quadrupole_coupling_size_MHz": 0.199, "highest_NQR_line_MHz": 0.152}, "H2": {"Vzz_1e21_V_per_m2": 2.89, "asymmetry": 0.06, "Vzz_axis": "towards a neighbouring C", "isotope": "2H", "quadrupole_coupling_size_MHz": 0.2, "highest_NQR_line_MHz": 0.153}, "F1": {"Vzz_1e21_V_per_m2": 28.5, "asymmetry": 0.17}, "F2": {"Vzz_1e21_V_per_m2": 28.6, "asymmetry": 0.14}, "F3": {"Vzz_1e21_V_per_m2": 28.8, "asymmetry": 0.14}, "F4": {"Vzz_1e21_V_per_m2": 28.3, "asymmetry": 0.14}}}, "structure": {"cell": {"a": 18.313, "b": 6.881, "c": 8.834, "beta": 113.84}, "sites": [["C", "8f", 0.0771, 0.2049, 0.2112], ["C", "8f", 0.0946, 0.3909, 0.2771], ["C", "8f", 0.1075, 0.0429, 0.3087], ["C", "8f", 0.1433, 0.4148, 0.4431], ["C", "8f", 0.1565, 0.0671, 0.4757], ["C", "8f", 0.1734, 0.2519, 0.5412], ["H", "8f", 0.0923, 0.1005, 0.7547], ["H", "8f", 0.1814, 0.0565, 0.0555], ["F", "8f", 0.0293, 0.1889, 0.0506], ["F", "8f", 0.064, 0.4539, 0.6822], ["F", "8f", 0.1607, 0.4069, 0.0066], ["F", "8f", 0.2199, 0.2795, 0.7021]], "relaxed_in": "r²SCAN+rVV10", "starting_structure": "a measured one from the Crystallography Open Database"}, "ground_state": {"method": "r²SCAN+rVV10", "program": "dft", "energy_above_hull_meV_per_atom": 332, "magnetic_order": "none"}, "notes_on_the_results": {"notes": ["The remaining notes are on the crystal's structure and ground state.", "Its volume ends 8% smaller than in the measured structure from which it began. The calculation leaves out thermal and zero-point expansion.", "Another structure of this formula, a measured one (COD 7212333) in space group P2_1/c, made of separate C₆H₂F₄ molecules whose atoms are bonded differently, lies 10 meV per atom below the crystal."]}, "run_times": {"this_property": ["r²SCAN+rVV10 single point with electric field gradients (48 atoms, 100 k-points): 26 s on 16 vCPUs (Intel Xeon)."]}}